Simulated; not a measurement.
{"formula": "SrPtZnGa2", "space_group": "I-4m2", "property": "relaxed structure and formation energy", "method": {"name": "r²SCAN", "program": "our DFT code", "known_error": "On alloys and other crystals with few anions or none in our tests, it missed measured formation enthalpies by 0.05 eV per atom and volumes by 1.5% on average. Its competing phases and elements may have used any of our builds. Put on one zero, their energies agreed within 0.13 meV per atom in nine of ten, but about one magnetic run in fifty ended in another state."}, "notes": ["A learned potential took the relaxation's first steps, and DFT finished it. No distortion of lower symmetry was looked for, except any that an order of spins or orbitals brings, so the crystal may be unstable against one.", "The values with spin–orbit coupling rest on a further run, with no atom moved. All the others leave it out. In our tests on six compounds, our DFT code and VASP differed by 0.01 eV per atom on average in the coupling's effect on the formation energy.", "The hull is built from a list of measured and predicted phases of these elements, in the same method. Most of those were relaxed by a learned potential and then loosely by DFT, which in a few left the potential's cell as it was.", "In our tests the cohesive energies of 22 transition metals missed by 0.4 eV per atom on average, and a compound carries its elements' errors in proportion.", "The states at the Fermi level are averaged over about 0.1 eV.", "The formation energy is relative to fcc Sr (ferromagnetic in r²SCAN, unlike the real metal; the moments lower that metal by about 8 meV per Sr atom), fcc Pt, hcp Zn and α-Ga.", "Our list of phases has no other structure of this formula, so none was compared."], "values": {"formation_energy_eV_per_atom": -0.629, "energy_above_hull_meV_per_atom": 70, "cohesive_energy_eV_per_atom": 3.55, "band_gap_eV": 0.0, "states_at_fermi_level_per_eV_per_atom": 0.46, "unenhanced_sommerfeld_coefficient_mJ_per_K2_per_mol_of_atoms": 1.1, "density_g_per_cm3": 8.09, "volume_Å3_per_atom": 20.02, "magnetic_order": "none", "formation_energy_with_spin_orbit_eV_per_atom": -0.617, "band_gap_with_spin_orbit_eV": 0.0, "states_at_fermi_level_with_spin_orbit_per_eV_per_atom": 0.46, "dimensions_of_bonding": 3, "is_polar": false, "nearest_neighbours_Å": {"Pt–Ga": 2.54, "Zn–Ga": 2.54, "Sr–Ga": 3.36}, "neighbours": {"Sr": "8 Ga at 3.36 Å, 4 Pt at 3.42 Å and 4 Zn at 3.42 Å", "Pt": "4 Ga at 2.54 Å, 4 Zn at 3.08 Å and 4 Sr at 3.42 Å [distorted cuboctahedron]", "Zn": "4 Ga at 2.54 Å, 4 Pt at 3.08 Å and 4 Sr at 3.42 Å [distorted cuboctahedron]", "Ga": "2 Pt at 2.54 Å, 2 Zn at 2.54 Å, 1 Ga at 2.66 Å and 4 Sr at 3.36 Å"}, "lowest_mixture_of_other_formulas": [{"formula": "SrPtGa2", "space_group": "Cmcm", "share_of_atoms": 0.549, "formation_energy_eV_per_atom": -0.835, "structure_is_by_analogy": true}, {"formula": "Sr4Zn51", "space_group": "R-3", "share_of_atoms": 0.216, "formation_energy_eV_per_atom": -0.219, "structure_is_from": "the Materials Project"}, {"formula": "Sr2Pt3Ga5", "space_group": "Ibam", "share_of_atoms": 0.157, "formation_energy_eV_per_atom": -0.857, "structure_is_from": "Alexandria"}, {"formula": "SrPtGa3", "space_group": "Cmcm", "share_of_atoms": 0.078, "formation_energy_eV_per_atom": -0.761, "structure_is_by_analogy": true}], "energy_above_that_mixture_meV_per_atom": 70}, "structure": {"cell": {"a": 4.358, "c": 10.542}, "sites": [["Sr", "2a", 0, 0, 0], ["Pt", "2c", 0, 0.5, 0.25], ["Zn", "2d", 0, 0.5, 0.75], ["Ga", "4e", 0, 0, 0.3738]], "relaxed_in": "r²SCAN", "before_relaxation": {"source": "a calculated one from the Alexandria database", "space_group": "I-4m2", "cell": {"a": 4.399, "c": 10.637}, "sites": [["Sr", "2a", 0, 0, 0], ["Pt", "2c", 0, 0.5, 0.25], ["Zn", "2d", 0, 0.5, 0.75], ["Ga", "4e", 0, 0, 0.3744]]}}, "notes_on_the_results": {"notes": ["No lower state came from starting with parallel spins."]}, "run_times": {"relaxation_and_ground_state": ["The learned potential PET-MAD, first guess at the structure, which DFT may not use (5 atoms): 10 s on 4 vCPUs (Intel Xeon).", "Our DFT code, r²SCAN single point, 5 runs (5 atoms): from 7 s (400 k-points, light settings) to 14 s (864 k-points) on 4 vCPUs (AMD EPYC), summing to 50 s.", "Our DFT code, r²SCAN relaxation, 2 runs (5 atoms): 13 s (400 k-points, 5 steps) and 22 s (864 k-points, 4 steps) on 4 vCPUs (AMD EPYC).", "Our DFT code, r²SCAN single point with band energies (5 atoms, 512 k-points, bands at 199 k-points): 22 s on 4 vCPUs (AMD EPYC).", "Our DFT code, r²SCAN single point with density of states (5 atoms, 243 k-points, 1,944-point k-mesh for the density of states): 13 s on 4 vCPUs (AMD EPYC).", "Our DFT code, r²SCAN+SOC single point with density of states (5 atoms, 243 k-points, 1,944-point k-mesh for the density of states): 12 s on 16 vCPUs (AMD EPYC).", "Together these used 12 vCPU-minutes."]}}